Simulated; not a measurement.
{"formula": "Ta2NbW", "space_group": "Fm-3m", "property": "relaxed structure and formation energy", "method": {"name": "r²SCAN", "program": "dft", "known_error": "On alloys and other crystals with few anions or none in our tests, it missed measured formation enthalpies by 0.05 eV per atom and volumes by 1.5% on average. Its competing phases and elements may have used one too. Put on one zero, their energies agreed within 0.13 meV per atom in nine of ten, but about one magnetic run in fifty ended in another state."}, "notes": ["A learned potential took the relaxation's first steps, and DFT finished it. No distortion of lower symmetry was looked for, except any that an order of spins or orbitals brings, so the crystal may be unstable against one.", "The values with spin–orbit coupling rest on a further run, with no atom moved. All the others leave it out.", "The hull is built from a list of measured and predicted phases of these elements, in the same method. Most of those were relaxed by a learned potential and then loosely by DFT, which in a few left the potential's cell as it was.", "In our tests the cohesive energies of 22 transition metals missed by 0.4 eV per atom on average, and a compound carries its elements' errors in proportion.", "The states at the Fermi level are averaged over about 0.1 eV.", "The formation energy is relative to bcc Ta, bcc Nb and bcc W.", "Our list of phases has no other structure of this formula, so none was compared."], "structure": {"cell": {"a": 6.523}, "sites": [["Ta", "8c", 0.25, 0.25, 0.25], ["Nb", "4a", 0, 0, 0], ["W", "4b", 0.5, 0.5, 0.5]], "relaxed_in": "r²SCAN", "before_relaxation": {"source": "a calculated one from the Alexandria database", "space_group": "Fm-3m", "cell": {"a": 6.554}, "sites": [["Ta", "8c", 0.25, 0.25, 0.25], ["Nb", "4a", 0, 0, 0], ["W", "4b", 0.5, 0.5, 0.5]]}}, "values": {"formation_energy_eV_per_atom": -0.049, "energy_above_hull_meV_per_atom": 10, "cohesive_energy_eV_per_atom": 7.63, "band_gap_eV": 0.0, "states_at_fermi_level_per_eV_per_atom": 1.02, "unenhanced_sommerfeld_coefficient_mJ_per_K2_per_mol_of_atoms": 2.4, "density_g_per_cm3": 15.28, "volume_Å3_per_atom": 17.35, "magnetic_order": "none", "formation_energy_with_spin_orbit_eV_per_atom": -0.045, "band_gap_with_spin_orbit_eV": 0.0, "states_at_fermi_level_with_spin_orbit_per_eV_per_atom": 1.05, "dimensions_of_bonding": 3, "is_polar": false, "nearest_neighbours_Å": {"Ta–Nb": 2.82, "Ta–W": 2.82}, "neighbours": {"Ta": "4 Nb at 2.82 Å, 4 W at 2.82 Å and 6 Ta at 3.26 Å", "Nb": "8 Ta at 2.82 Å and 6 W at 3.26 Å", "W": "8 Ta at 2.82 Å and 6 Nb at 3.26 Å"}, "lowest_mixture_of_other_formulas": [{"formula": "Ta2W", "space_group": "I4/mmm", "share_of_atoms": 0.75, "formation_energy_eV_per_atom": -0.079, "structure_is_from": "Alexandria"}, {"formula": "Nb", "share_of_atoms": 0.25}], "energy_above_that_mixture_meV_per_atom": 10}, "notes_on_the_results": {"notes": ["The relaxed crystal is itself among the listed phases, one from Alexandria.", "No lower state came from starting with parallel or opposed spins."]}, "run_times": {"relaxation_and_ground_state": ["The learned potential PET-MAD, first guess at the structure, which DFT may not use (4 atoms): 11 s on 4 vCPUs (AMD EPYC).", "r²SCAN single point, 12 runs: from 4 s (4 atoms, 8×8×8 k-mesh, light settings) to 17 s (8 atoms, 256 k-points, spin-polarised, light settings) on 4 vCPUs (AMD EPYC), summing to 90 s.", "r²SCAN relaxation, 2 runs (4 atoms, 4 steps): 6 s (8×8×8 k-mesh) and 10 s (15×15×15 k-mesh) on 4 vCPUs (AMD EPYC).", "r²SCAN single point with band energies (4 atoms, 9×9×9 k-mesh, bands at 108 k-points): 8 s on 4 vCPUs (AMD EPYC).", "r²SCAN single point with density of states (4 atoms, 2,000 k-points): 6 s on 4 vCPUs (AMD EPYC).", "r²SCAN+SOC single point with density of states (4 atoms, 2,000 k-points): 8 s on 16 vCPUs (AMD EPYC).", "Together these used 11 vCPU-minutes."]}}